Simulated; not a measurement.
{"formula": "Sc3Pd2Al4", "space_group": "C2/m", "property": "relaxed structure and formation energy", "method": {"name": "r²SCAN", "program": "dft", "known_error": "On alloys and other crystals with few anions or none in our tests, it missed measured formation enthalpies by 0.05 eV per atom and volumes by 1.5% on average. Its competing phases and elements may have used any of our builds. Put on one zero, their energies agreed within 0.13 meV per atom in nine of ten, but about one magnetic run in fifty ended in another state."}, "notes": ["A learned potential took the relaxation's first steps, and DFT finished it. No distortion of lower symmetry was looked for, except any that an order of spins or orbitals brings, so the crystal may be unstable against one.", "The hull is built from a list of measured and predicted phases of these elements, in the same method. Most of those were relaxed by a learned potential and then loosely by DFT, which in a few left the potential's cell as it was.", "In our tests the cohesive energies of 22 transition metals missed by 0.4 eV per atom on average, and a compound carries its elements' errors in proportion.", "The states at the Fermi level are averaged over about 0.1 eV.", "A label such as Sc1 counts that element's sites, in the structure's order.", "The formation energy is relative to hcp Sc (ferromagnetic in r²SCAN, unlike the real metal; the moments lower that metal by about 40 meV per Sc atom), fcc Pd (ferromagnetic in r²SCAN, unlike the real metal; the moments lower that metal by about 10 meV per Pd atom) and fcc Al.", "Our list of phases has no other structure of this formula, so none was compared."], "structure": {"cell": {"a": 9.815, "b": 4.453, "c": 8.347, "beta": 119.02}, "sites": [["Sc", "2a", 0, 0, 0], ["Sc", "4i", 0.3424, 0, 0.3252], ["Pd", "4i", 0.3889, 0, 0.7229], ["Al", "4i", 0.0907, 0, 0.4166], ["Al", "4i", 0.3022, 0, 0.9616]], "relaxed_in": "r²SCAN", "before_relaxation": {"source": "a calculated one from the Alexandria database", "space_group": "C2/m", "cell": {"a": 9.866, "b": 4.476, "c": 8.378, "beta": 119.35}, "sites": [["Sc", "2a", 0, 0, 0], ["Sc", "4i", 0.3418, 0, 0.3261], ["Pd", "4i", 0.3891, 0, 0.7228], ["Al", "4i", 0.0871, 0, 0.4138], ["Al", "4i", 0.3005, 0, 0.96]]}}, "values": {"formation_energy_eV_per_atom": -0.735, "energy_above_hull_meV_per_atom": 69, "cohesive_energy_eV_per_atom": 4.58, "band_gap_eV": 0.0, "states_at_fermi_level_per_eV_per_atom": 0.42, "unenhanced_sommerfeld_coefficient_mJ_per_K2_per_mol_of_atoms": 1.0, "density_g_per_cm3": 4.74, "volume_Å3_per_atom": 17.72, "magnetic_order": "none", "dimensions_of_bonding": 3, "is_polar": false, "nearest_neighbours_Å": {"Pd–Al": 2.52, "Sc–Pd": 2.85, "Sc–Al": 2.86}, "neighbours": {"Sc1": "8 Al (4 at 2.87, 2 at 3.13 and 2 at 3.14 Å), 4 Pd at 3.01 Å and 2 Sc at 3.13 Å", "Sc2": "4 Pd (1 at 2.85, 2 at 3.06 and 1 at 3.12 Å), 8 Al at 2.86 to 3.11 Å and 2 Sc at 3.05 and 3.13 Å", "Pd": "5 Al at 2.52 to 2.90 Å and 6 Sc at 2.85 to 3.12 Å", "Al1": "3 Pd (2 at 2.56 and 1 at 2.80 Å), 1 Al at 2.74 Å and 6 Sc at 2.92 to 3.14 Å", "Al2": "2 Pd at 2.52 and 2.90 Å, 2 Al at 2.66 Å and 6 Sc at 2.86 to 3.13 Å"}, "lowest_mixture_of_other_formulas": [{"formula": "Sc6Pd5Al7", "space_group": "P6_3/mcm", "share_of_atoms": 0.5, "formation_energy_eV_per_atom": -0.864, "structure_is_by_analogy": true}, {"formula": "Sc2PdAl3", "space_group": "P6_3/mmc", "share_of_atoms": 0.5, "formation_energy_eV_per_atom": -0.743, "structure_is_from": "OQMD"}], "energy_above_that_mixture_meV_per_atom": 69}, "notes_on_the_results": {"notes": ["No lower state came from starting with parallel or opposed spins."]}, "run_times": {"relaxation_and_ground_state": ["The learned potential PET-MAD, first guess at the structure, which DFT may not use (9 atoms): 11 s on 4 vCPUs (AMD EPYC).", "r²SCAN single point, 3 runs (9 atoms): from 11 s (240 k-points, light settings) to 15 s (60 k-points, spin-polarised) on 4 vCPUs (AMD EPYC), summing to 37 s.", "r²SCAN single point, 9 runs: from 7 s (9 atoms, 240 k-points, spin-polarised, light settings) to 14 s (18 atoms, 120 k-points, spin-polarised, light settings) on 16 vCPUs (AMD EPYC), summing to 96 s.", "r²SCAN relaxation (9 atoms, 240 k-points, 6 steps): 11 s on 16 vCPUs (AMD EPYC).", "r²SCAN single point with band energies (9 atoms, 288 k-points, bands at 414 k-points): 12 s on 16 vCPUs (AMD EPYC).", "Together these used 35 vCPU-minutes."]}}